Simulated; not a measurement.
{"title": "On β-ZrF₄(-111), one Zr atom takes 1 acac in exchange for the surface's halide", "sort": "ligand exchange", "process": "A model of a step in thermal atomic layer etching. Materials and reagents are varied systematically, so this pair needn't be a known or workable etch.", "surface": "β-ZrF₄(-111). The reacting atom is one of the top Zr atoms, chosen for its low coordination. It starts with 6 F as neighbours, of which 1 F is terminal.", "notation": "Each energy is that of its equation's right side less the left, so it's negative where energy is released. What isn't in square brackets is a gas. acac is acetylacetonate.", "series": [{"series": "On fluorides and fluorinated surfaces, a metal atom takes 1 acac in exchange for the surface's halide", "what_changes": "the surface", "here": "β-ZrF₄(-111)"}, {"series": "On surfaces of ZrF₄, a metal atom takes 1 acac in exchange for the surface's halide", "what_changes": "the face or the site", "here": "β-ZrF₄(-111)"}, {"series": "On β-ZrF₄(-111), one Zr atom takes 1 of an anionic ligand in exchange for the surface's halide", "what_changes": "the ligand", "here": "acac"}, {"series": "On β-ZrF₄(-111), one Zr atom takes one acac after another", "what_changes": "their number", "here": 1}], "method": {"slab": "The slab was cut from the crystal, at r²SCAN+rVV10's lattice, as a stoichiometric and nonpolar one whose ending the learned potential PET-MAD chose. Both its sides were relaxed in r²SCAN+rVV10 before its lowest atoms were held. For this record DFT relaxed all but the 40 held atoms of the slab's 135 (Zr₂₇F₁₀₈), in a periodic cell of 12.59 by 15.35 Å at 112° (1.80 nm²) that is 30 Å high.", "dft": "Plane-wave PAW DFT in our DFT code, with a cutoff of 570 eV (around which the plane waves fade out), the Γ point alone, Gaussian smearing of 0.02 eV and a dipole correction. Each gas is one molecule in a box, at the same cutoff. Structures were converged on r²SCAN+rVV10's own forces, to 0.03 eV/Å unless a doubt says otherwise, by our optimiser, in which a learned potential only chooses the next point. Each energy is then a single point with a search for lower electronic states, magnetic ones included. The values in HSE06-D3(BJ), rev-vdW-DF2, RPBE and ωB97M-V are such single points on r²SCAN+rVV10's structures, and not those methods' own minima or saddles. RPBE has no dispersion term, so can put a state that dispersion binds, as it does a large adsorbed molecule, far too high.", "search": "Each changed surface was searched with the potential PET-MAD-S 1.6, learned from r²SCAN without spin, with D3(BJ) added, in 144 to 480 relaxations from random starts, short hot dynamics, ligands placed anew and hops of anions. Only forms in which every ligand is whole and bonded to the reacting atom, and no other metal atom has moved by over 1.6 Å, were counted. Those counts include a deeper search, from new starts and with more moves of anions, for the surface without its Zr atom and 4 F. The vacancy was also searched without the limit on moves, which gained 0.1 eV at most. Molecules' shapes and spins were searched with the learned potential OrbMol-v2. DFT relaxed the lowest one or few of each, and its own lowest is given. A lower form may exist.", "crystal": "The bulk crystal is ZrF₄ in the space group C2/c, relaxed in r²SCAN+rVV10, with a 3×3×4 mesh of k-points."}, "known_errors": ["This sort missed our check against the temperatures at which chlorosilanes and TiCl₄ begin to etch fluoride powders, which tests only an order. Over 17 cases, the energy of an atom's whole removal from one flat face in r²SCAN+rVV10 put 28 of 38 like pairs (74%) in the measured order, where the mark was 75% and chance gives 50%. Those cases rest on seven slabs, and no other ligand or sort of surface was tested.", "A search with twice the effort and another seed led DFT to a form of one of the changed surfaces over 0.1 eV lower in 11 of 46 repeated cases (by up to 1.33 eV). Those repeats were made without any deeper search. On halides, slabs with 1.5 to 2.1 times the atoms changed 12 cases' energies by 0.076 eV on average (2.1% of their mean size), and by at most 0.22. VASP, on the same structures and where it found the same total moments, changed 26 cases' energies by 0.035 eV on average (1.3% of their mean size), and by at most 0.18. A finer k-mesh changed 24 cases' energies by 0.007 eV on average (0.2% of their mean size), and by at most 0.08.", "With two or more ligands on the atom, one search alone can miss a far lower form. ", "Molecules and crystals passed our check of the changes between like cases, against measured or tabulated enthalpies, which include the vibrations that these energies lack. r²SCAN+rVV10's mean errors, with their shares of the enthalpies' mean size, were 0.17 eV (5%) for 19 sublimations of halides, 0.10 eV (9%) for 13 gaseous dimers and adducts, 0.31 eV (33%) for 9 gas reactions that each exchange two to four F for Cl (half of it from InF₃ alone) and 0.33 eV (35%) for 4 reactions that form gaseous acetylacetonates. In the first two groups its values mostly lie above the enthalpies. On r²SCAN+rVV10's structures the four shares were 4, 8, 50 and 52% in HSE06-D3(BJ); 11, 10, 39 and 46% in rev-vdW-DF2; 43, 42, 41 and 53% in RPBE; 4, 5, 35 and 24% in ωB97M-V.", "Energies are electronic ones, extrapolated to no smearing, with no zero-point, thermal or entropy terms and no spin–orbit coupling. They hold for this slab and coverage, and the slab's size wasn't varied for this case.", "These are differences between minima. No barrier was calculated, nor any decomposition of the ligands, and each gas is the one written molecule, though some would condense or form larger ones."], "values": [{"quantity": "energy to take up the last ligand from its acid", "definition": "[the starting surface] + Hacac → [the surface with 1 acac on its Zr atom and 1 F fewer] + HF", "eV": {"r²SCAN+rVV10": -0.4, "HSE06-D3(BJ)": -0.42, "rev-vdW-DF2": -0.25, "RPBE": 0.26, "ωB97M-V": -0.48}, "agreement": "The 4 methods with dispersion agree on the sign, and span 0.23 eV, or 58% of r²SCAN+rVV10's value. RPBE, without dispersion, has the opposite sign to r²SCAN+rVV10."}, {"quantity": "energy for the atom to leave with its ligands", "definition": "[the surface with 1 acac on its Zr atom and 1 F fewer] → [the surface without its Zr atom and 4 F] + ZrF₃(acac)", "eV": {"r²SCAN+rVV10": 2.92, "HSE06-D3(BJ)": 2.61, "rev-vdW-DF2": 2.16, "RPBE": 0.36, "ωB97M-V": 2.92}, "agreement": "The 4 methods with dispersion agree on the sign, and span 0.76 eV, or 26% of r²SCAN+rVV10's value. RPBE, without dispersion, has the same sign as r²SCAN+rVV10."}, {"quantity": "energy for the atom to leave as its plain halide", "definition": "[the starting surface] → [the surface without its Zr atom and 4 F] + ZrF₄", "eV": {"r²SCAN+rVV10": 2.75, "HSE06-D3(BJ)": 2.41, "rev-vdW-DF2": 2.02, "RPBE": 0.52, "ωB97M-V": 2.74}, "agreement": "The 4 methods with dispersion agree on the sign, and span 0.73 eV, or 27% of r²SCAN+rVV10's value. RPBE, without dispersion, has the same sign as r²SCAN+rVV10."}, {"quantity": "energy of the whole removal from this site", "definition": "[the starting surface] + Hacac → [the surface without its Zr atom and 4 F] + ZrF₃(acac) + HF", "eV": {"r²SCAN+rVV10": 2.52, "HSE06-D3(BJ)": 2.19, "rev-vdW-DF2": 1.9, "RPBE": 0.63, "ωB97M-V": 2.44}, "agreement": "The 4 methods with dispersion agree on the sign, and span 0.62 eV, or 25% of r²SCAN+rVV10's value. RPBE, without dispersion, has the same sign as r²SCAN+rVV10."}, {"quantity": "energy of the whole removal from the bulk crystal", "definition": "[one Zr atom's share of the bulk crystal] + Hacac → ZrF₃(acac) + HF", "eV": {"r²SCAN+rVV10": 2.36, "HSE06-D3(BJ)": 2.06, "rev-vdW-DF2": 1.77, "RPBE": 0.48, "ωB97M-V": 2.32}, "agreement": "The 4 methods with dispersion agree on the sign, and span 0.59 eV, or 25% of r²SCAN+rVV10's value. RPBE, without dispersion, has the same sign as r²SCAN+rVV10."}, {"quantity": "energy to take up the last ligand from another reagent", "definition": "[the starting surface] + Sn(acac)₂ → [the surface with 1 acac on its Zr atom and 1 F fewer] + SnF(acac)", "eV": {"r²SCAN+rVV10": -0.63, "HSE06-D3(BJ)": -0.65, "rev-vdW-DF2": -0.51, "RPBE": -0.3, "ωB97M-V": -0.63}, "agreement": "The 4 methods with dispersion agree on the sign, and span 0.14 eV, or 22% of r²SCAN+rVV10's value. RPBE, without dispersion, has the same sign as r²SCAN+rVV10."}, {"quantity": "energy of the whole removal from this site by that reagent", "definition": "[the starting surface] + Sn(acac)₂ → [the surface without its Zr atom and 4 F] + ZrF₃(acac) + SnF(acac)", "eV": {"r²SCAN+rVV10": 2.29, "HSE06-D3(BJ)": 1.96, "rev-vdW-DF2": 1.64, "RPBE": 0.06, "ωB97M-V": 2.29}, "agreement": "The 4 methods with dispersion agree on the sign, and span 0.65 eV, or 28% of r²SCAN+rVV10's value. RPBE, without dispersion, has the same sign as r²SCAN+rVV10."}], "states": {"about": "All of these are r²SCAN+rVV10's, unless a key names another method. An atom's number is its place in the cell, and a bonded neighbour is any atom within about 1.3 times the sum of the covalent radii. A slab's gap and edges are those of the whole thin slab at its k-points, surface states and underside included, so they aren't the material's own. Where a molecule has no bound empty level, its LUMO is a state of its box. The dipole is the whole cell's, and is positive where its positive end is on top. Numbers differ from state to state. Positions are those of the reacting atom, its ligands and their bonded neighbours, or of the atoms around a vacancy, with the vacuum along +z.", "each": [{"state": "the starting surface", "formula": "Zr₂₇F₁₀₈", "bonded_neighbours_Å": {"Zr17": "F112 1.88, F49 1.99, F70 2.06, F61 2.09, F73 2.10, F77 2.11"}, "bonds_that_tie_it_to_the_surface_Å": {"Zr17": [1.99, 2.06, 2.09, 2.1, 2.11]}, "bader_charges_e": {"Zr17": 2.89}, "gap_eV": {"r²SCAN+rVV10": 5.53, "HSE06-D3(BJ)": 7.02}, "band_edges_from_the_vacuum_eV": {"r²SCAN+rVV10": {"highest_filled": -10.1, "lowest_empty": -4.57}, "HSE06-D3(BJ)": {"highest_filled": -11.23, "lowest_empty": -4.21}}, "dipole_e_Å": 0.5, "positions_Å": "Zr17 1.14 2.70 14.74; F49 -0.49 1.56 14.67; F61 -0.09 4.36 14.44; F70 2.49 1.14 14.52; F73 2.74 4.02 14.41; F77 0.91 2.79 12.64; F112 1.22 2.90 16.60"}, {"state": "the surface with 1 acac on its Zr atom and 1 F fewer", "formula": "Zr₂₇C₅H₇O₂F₁₀₇", "other_starts_relaxed_by_dft_lie_higher_by_eV": [0.0, 0.01, 0.04], "bonded_neighbours_Å": {"Zr17": "F49 2.05, F70 2.12, F77 2.13, F61 2.14, F73 2.15, O141 2.07, O135 2.08"}, "bonds_that_tie_it_to_the_surface_Å": {"Zr17": [2.05, 2.12, 2.13, 2.14, 2.15]}, "ligands'_bonds_to_metal_atoms_Å": ["acac: O135–Zr17 2.08, O141–Zr17 2.07"], "rise_from_its_starting_place_Å": 0.12, "bader_charges_e": {"Zr17": 2.86, "O135": -1.22, "O141": -1.22, "sum over the ligands": -0.54}, "gap_eV": {"r²SCAN+rVV10": 3.62, "HSE06-D3(BJ)": 4.5}, "band_edges_from_the_vacuum_eV": {"r²SCAN+rVV10": {"highest_filled": -6.92, "lowest_empty": -3.3}, "HSE06-D3(BJ)": {"highest_filled": -7.42, "lowest_empty": -2.92}}, "dipole_e_Å": 1.78, "positions_Å": "Zr17 1.09 2.67 14.86; F49 -0.66 1.64 14.67; F61 -0.17 4.32 14.35; F70 2.54 1.19 14.40; F73 2.76 3.94 14.37; F77 0.86 2.69 12.74; O135 1.19 1.41 16.51; C136 1.33 1.51 17.78; C137 1.36 0.22 18.52; C138 1.46 2.74 18.42; C139 1.36 3.94 17.73; C140 1.47 5.26 18.40; O141 1.15 3.98 16.46; H142 2.13 -0.43 18.10; H143 1.52 0.36 19.59; H144 0.41 -0.30 18.36; H145 1.61 2.76 19.49; H146 2.28 5.82 17.93; H147 0.55 5.82 18.23; H148 1.65 5.16 19.47"}, {"state": "Hacac", "formula": "C₅H₈O₂", "bonded_neighbours_Å": {"H1": "O8 1.03"}, "bader_charges_e": {"H1": 0.65, "O8": -1.2}}, {"state": "HF", "formula": "HF", "bonded_neighbours_Å": {"H1": "F2 0.92"}, "bader_charges_e": {"H1": 0.72, "F2": -0.72}}, {"state": "the surface without its Zr atom and 4 F", "formula": "Zr₂₆F₁₀₄", "other_starts_relaxed_by_dft_lie_higher_by_eV": [0.15, 0.15, 0.18, 0.33], "bonded_neighbours_Å": {"F58": "Zr11 1.89", "F73": "Zr9 2.07, Zr12 2.27", "F67": "Zr14 1.88", "F107": "Zr10 1.88", "Zr11": "F58 1.89, F71 2.02, F105 2.02, F70 2.05, F44 2.08, F59 2.09", "Zr10": "F107 1.88, F55 2.07, F75 2.08, F56 2.09, F57 2.11, F52 2.13, F110 2.28", "Zr5": "F113 1.87, F95 1.99, F102 2.05, F40 2.07, F38 2.07, F94 2.14", "Zr12": "8 F at 2.07 to 2.27"}, "gap_eV": {"r²SCAN+rVV10": 5.57, "HSE06-D3(BJ)": 7.06}, "dipole_e_Å": 0.59, "positions_Å": "Zr5 -2.68 0.66 13.76; Zr10 4.08 5.87 13.94; Zr11 -1.80 5.21 13.11; Zr12 3.36 3.15 10.77; F58 -1.34 3.99 14.48; F67 3.82 1.12 14.95; F73 1.38 3.25 11.87; F107 3.25 5.22 15.50"}, {"state": "ZrF₃(acac)", "formula": "ZrC₅H₇O₂F₃", "other_starts_relaxed_by_dft_lie_higher_by_eV": [0.0], "bonded_neighbours_Å": {"Zr1": "F3 1.91, F4 1.91, F2 1.92, O11 2.10, O5 2.15"}, "bader_charges_e": {"Zr1": 2.76, "F2": -0.71, "F3": -0.7, "F4": -0.7, "O5": -1.25, "O11": -1.25}, "homo_lumo_gap_eV": {"r²SCAN+rVV10": 3.85, "HSE06-D3(BJ)": 4.67}, "positions_Å": "Zr1 7.02 9.44 8.61; F2 5.69 10.17 9.78; F3 7.22 10.89 7.39; F4 6.06 7.94 7.93; O5 8.85 8.58 7.85; C6 9.98 8.24 8.32; C7 10.96 7.68 7.35; C8 10.31 8.38 9.68; C9 9.42 8.90 10.62; C10 9.80 9.02 12.05; O11 8.23 9.29 10.33; H12 11.14 8.41 6.56; H13 10.53 6.80 6.88; H14 11.91 7.42 7.82; H15 11.29 8.07 10.01; H16 9.09 8.46 12.66; H17 9.71 10.07 12.35; H18 10.81 8.67 12.25"}, {"state": "ZrF₄", "formula": "ZrF₄", "bonded_neighbours_Å": {"Zr1": "F5 1.90, F3 1.90, F2 1.90, F4 1.90"}, "bader_charges_e": {"Zr1": 2.75, "F5": -0.69}}, {"state": "Sn(acac)₂", "formula": "SnC₁₀H₁₄O₄", "bonded_neighbours_Å": {"Sn1": "O8 2.15, O22 2.15, O2 2.26, O16 2.26"}, "bader_charges_e": {"Sn1": 1.45, "O22": -1.25}}, {"state": "SnF(acac)", "formula": "SnC₅H₇O₂F", "bonded_neighbours_Å": {"Sn1": "F2 1.96, O9 2.13, O3 2.13"}, "bader_charges_e": {"Sn1": 1.44, "F2": -0.76, "O9": -1.25}}]}, "run_times": ["r²SCAN+rVV10 relaxation in our DFT code, with the learned potential PET-MAD choosing the steps, 15 runs (130 to 148 atoms): 48 to 373 s each on 16 vCPUs (AMD EPYC).", "r²SCAN+rVV10 single point in our DFT code, with a search for lower electronic states, 15 runs (130 to 148 atoms): 89 to 364 s each on 16 vCPUs (AMD EPYC, Intel Xeon).", "search for low forms with the learned potential PET-MAD and D3(BJ), 5 runs (130 to 148 atoms): 1,600 to 2,965 s each on 16 vCPUs (Intel Xeon).", "search for low forms with the learned potential PET-MAD and D3(BJ) (135 atoms): 2,997 s on 32 vCPUs (AMD EPYC).", "rev-vdW-DF2 single point in our DFT code, with a search for lower electronic states, 4 runs (130 to 148 atoms): 48 to 182 s each on 16 vCPUs (AMD EPYC, Intel Xeon).", "RPBE single point in our DFT code, with a search for lower electronic states, 4 runs (130 to 148 atoms): 39 to 88 s each on 16 vCPUs (AMD EPYC).", "HSE06-D3(BJ) single point in our DFT code, with a search for lower electronic states, 4 runs (130 to 148 atoms): 20 to 23 s each on one H200.", "ωB97M-V single point in our DFT code, with a search for lower electronic states (135 atoms): 58 s on one H100.", "ωB97M-V single point in our DFT code, with a search for lower electronic states, 3 runs (130 to 148 atoms): 57 to 66 s each on one H200.", "search for a molecule's low forms with the learned potential OrbMol-v2, 6 runs (2 to 29 atoms): 13 to 932 s each on 8 vCPUs (AMD EPYC, Intel Xeon).", "r²SCAN+rVV10 relaxation of a molecule in our DFT code, with the learned potential OrbMol-v2 choosing the steps, 7 runs (2 to 29 atoms): 12 to 823 s each on 16 vCPUs (AMD EPYC).", "r²SCAN+rVV10 single point of a molecule in our DFT code, with a search for lower electronic states, 4 runs (2 to 16 atoms): 32 to 53 s each on 8 vCPUs (AMD EPYC).", "rev-vdW-DF2 single point of a molecule in our DFT code, with a search for lower electronic states, 4 runs (2 to 16 atoms): 18 to 34 s each on 8 vCPUs (AMD EPYC).", "RPBE single point of a molecule in our DFT code, with a search for lower electronic states, 4 runs (2 to 16 atoms): 9 to 20 s each on 8 vCPUs (AMD EPYC).", "HSE06-D3(BJ) single point of a molecule in our DFT code, with a search for lower electronic states, 4 runs (5 to 29 atoms): 12 to 19 s each on one H200.", "ωB97M-V single point of a molecule in our DFT code, with a search for lower electronic states, 4 runs (5 to 29 atoms): 14 to 29 s each on one H200.", "HSE06-D3(BJ) single point of a molecule in our DFT code, with a search for lower electronic states (2 atoms): 19 s on 8 vCPUs (AMD EPYC).", "ωB97M-V single point of a molecule in our DFT code, with a search for lower electronic states (2 atoms): 66 s on 8 vCPUs (AMD EPYC).", "r²SCAN+rVV10 single point of a molecule in our DFT code, with a search for lower electronic states, 3 runs (18 to 29 atoms): 46 to 47 s each on 16 vCPUs (AMD EPYC).", "rev-vdW-DF2 single point of a molecule in our DFT code, with a search for lower electronic states, 2 runs (18 to 29 atoms): 32 to 42 s each on 16 vCPUs (AMD EPYC).", "RPBE single point of a molecule in our DFT code, with a search for lower electronic states, 2 runs (18 to 29 atoms): 17 to 20 s each on 16 vCPUs (AMD EPYC).", "HSE06-D3(BJ) single point of a molecule in our DFT code, with a search for lower electronic states (18 atoms): 13 s on one H100.", "ωB97M-V single point of a molecule in our DFT code, with a search for lower electronic states (18 atoms): 23 s on one H100.", "r²SCAN+rVV10 single point of the bulk crystal in our DFT code, with a search for lower electronic states (30 atoms): 18 s on 16 vCPUs (AMD EPYC).", "rev-vdW-DF2 single point of the bulk crystal in our DFT code, with a search for lower electronic states (30 atoms): 11 s on 16 vCPUs (AMD EPYC).", "RPBE single point of the bulk crystal in our DFT code, with a search for lower electronic states (30 atoms): 10 s on 16 vCPUs (AMD EPYC).", "HSE06-D3(BJ) single point of the bulk crystal in our DFT code, with a search for lower electronic states (30 atoms): 23 s on one H200.", "ωB97M-V single point of the bulk crystal in our DFT code, with a search for lower electronic states (30 atoms): 36 s on one H200."]}